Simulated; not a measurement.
{"formula": "Y5Ag", "space_group": "C2/m", "property": "relaxed structure and formation energy", "method": {"name": "r²SCAN", "program": "dft", "known_error": "On alloys and other crystals with few anions or none in our tests, it missed measured formation enthalpies by 0.05 eV per atom and volumes by 1.5% on average. Its competing phases and elements may have used any of our builds. Put on one zero, their energies agreed within 0.13 meV per atom in nine of ten, but about one magnetic run in fifty ended in another state."}, "notes": ["A learned potential took the relaxation's first steps, and DFT finished it. No distortion of lower symmetry was looked for, except any that an order of spins or orbitals brings, so the crystal may be unstable against one.", "The hull is built from a list of measured and predicted phases of these elements, in the same method. Most of those were relaxed by a learned potential and then loosely by DFT, which in a few left the potential's cell as it was.", "In our tests the cohesive energies of 22 transition metals missed by 0.4 eV per atom on average, and a compound carries its elements' errors in proportion.", "The states at the Fermi level are averaged over about 0.1 eV.", "A label such as Y1 counts that element's sites, in the structure's order.", "The formation energy is relative to hcp Y (ferromagnetic in r²SCAN, unlike the real metal; the moments lower that metal by about 40 meV per Y atom) and fcc Ag.", "r²SCAN can give a metal moments that are too large, or that the real one lacks, and can choose the wrong order."], "values": {"formation_energy_eV_per_atom": -0.05, "energy_above_hull_meV_per_atom": 61, "cohesive_energy_eV_per_atom": 3.96, "band_gap_eV": 0.0, "states_at_fermi_level_per_eV_per_atom": 0.94, "unenhanced_sommerfeld_coefficient_mJ_per_K2_per_mol_of_atoms": 2.21, "density_g_per_cm3": 5.03, "volume_Å3_per_atom": 30.41, "magnetic_order": "ferromagnetic", "kind_of_order_is_decided_in_this_method": true, "net_moment_μB_per_formula_unit": 1.23, "dimensions_of_bonding": 3, "is_polar": false, "nearest_neighbours_Å": {"Y–Ag": 3.06, "Y–Y": 3.39}, "neighbours": {"Y1": "12 Y at 3.48 to 3.74 Å [cuboctahedron]", "Y2": "2 Ag at 3.23 Å and 11 Y at 3.54 to 3.74 Å", "Y3": "2 Ag at 3.06 Å (74° apart) and 10 Y at 3.39 to 3.70 Å", "Ag": "8 Y (4 at 3.06 and 4 at 3.23 Å)"}, "shortest_distances_of_other_pairs_Å": {"Ag–Ag": 3.7}, "lowest_mixture_of_other_formulas": [{"formula": "Y2Ag", "space_group": "Pnma", "share_of_atoms": 0.5, "formation_energy_eV_per_atom": -0.221, "structure_is_by_analogy": true}, {"formula": "Y", "share_of_atoms": 0.5}], "energy_above_that_mixture_meV_per_atom": 61}, "structure": {"cell": {"a": 12.352, "b": 3.698, "c": 8.66, "beta": 112.72}, "sites": [["Y", "2a", 0, 0, 0], ["Y", "4i", 0.3283, 0, 0.1999], ["Y", "4i", 0.3609, 0, 0.6365], ["Ag", "2c", 0, 0, 0.5]], "relaxed_in": "r²SCAN", "before_relaxation": {"source": "a calculated one from the Alexandria database", "space_group": "C2/m", "cell": {"a": 12.264, "b": 3.706, "c": 8.495, "beta": 111.85}, "sites": [["Y", "2a", 0, 0, 0], ["Y", "4i", 0.3295, 0, 0.1968], ["Y", "4i", 0.3583, 0, 0.6404], ["Ag", "2c", 0, 0, 0.5]]}}, "notes_on_the_results": {"notes": ["Another structure of this formula, one from Alexandria in space group P4/mmm, lies 12 meV per atom below the crystal. That structure has a formation energy of −0.062 eV per atom and 30.4 Å³ per atom, and is listed with 6 atoms in its primitive cell. On its own mesh of k-points, that structure's gap is zero in r²SCAN."]}, "run_times": {"relaxation_and_ground_state": ["The learned potential PET-MAD, first guess at the structure, which DFT may not use (6 atoms): 12 s on 4 vCPUs (Intel Xeon).", "r²SCAN single point, 2 runs (6 atoms): 17 s (288 k-points, light settings) and 20 s (60 k-points, spin-polarised) on 4 vCPUs (AMD EPYC).", "r²SCAN single point, 18 runs (spin-polarised): from 10 s (6 atoms, 288 k-points, light settings) to 80 s (12 atoms, 144 k-points, light settings) on 16 vCPUs, summing to 11 min.", "r²SCAN relaxation, 2 runs (spin-polarised): 24 s (6 atoms, 225 k-points, 5 steps) and 40 s (12 atoms, 120 k-points, 4 steps) on 16 vCPUs (AMD EPYC).", "r²SCAN single point with band energies (6 atoms, 600 k-points, bands at 314 k-points, spin-polarised): 30 s on 16 vCPUs (AMD EPYC).", "Together these used 3.4 vCPU-hours."]}}